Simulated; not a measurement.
{"reaction": "NiHBr → Ni + HBr", "what": "Reductive elimination of H–Br from bromohydridonickel, in the gas", "about": "Each species is calculated as one uncharged molecule in vacuum, in its lowest form found, whatever its form in a real solid, liquid or vapour. Molecules are chosen to fill series, and some have never been made.", "series": ["Reductive elimination of H–Br from MHBr, in the gas", "Reductive elimination of H–X from NiHX, in the gas"], "method": {"program": "The DFT code, in Gaussian basis sets, with all electrons and scalar relativity (X2C).", "structures": "Shapes, conformers and spins were searched with the learned potential OrbMol-v2. The lowest few of each spin were then relaxed in PBE0-D3(BJ), which also gave the harmonic vibrations. That used x2c-TZVPPall on C and H, and the energies' basis on other atoms.", "energies": "Single points on those structures, each with a search for lower electronic states, in x2c-TZVPPall (quadruple zeta from K on) with added diffuse functions, and with no counterpoise correction. Open shells are unrestricted, and so is a singlet where that lowers it. Each species has the spin that is lowest in ωB97M-V, which is the main method. ωB97M(2) is a double hybrid. Its second-order term can fail badly for a partly filled d shell, above all in the first row.", "CCSD(T)": "On restricted Hartree–Fock orbitals, in x2c-TZVPPall, plus MP2's change on going to x2c-QZVPPall with added diffuse functions. Hf to Hg instead have cc-pwCVTZ-PP and cc-pwCVQZ-PP, with core potentials. The valence is correlated, with any shells just under it, and the rest is frozen. It isn't extrapolated to a complete basis. Where CCSD(T)'s reference wasn't Hartree–Fock's lowest determinant, both runs of MP2 kept that reference, by maximum overlap. ", "thermal_terms": "An ideal gas at 1 bar, of rigid rotors with PBE0-D3(BJ)'s unscaled harmonic vibrations. The entropy of modes under about 100 cm⁻¹ is damped by Grimme's formula. Only one conformer counts, so entropies and free energies of floppy molecules are rough. All the methods share these terms, and the spin–orbit shift.", "charges_and_bond_orders": "Intrinsic charges and spin populations come from the DFT code's own form of intrinsic atomic orbitals, and bond orders are Wiberg–Mayer indices in similar orbitals.", "spin_orbit_coupling": "Only degenerate radicals' first-order lowering is counted, from their PBE0 orbitals, or for a free atom from the DFT code's built-in PBE atom."}, "check_against_measurements": "This reaction counts as unchecked, as the check had too few cases like it. On 16 measured enthalpies of reductive elimination (of H2, CH4, SiH4 or a halogen, mostly from groups 13 and 14), ωB97M-V is off by a mean of 11 kJ/mol (3.7%), and passes the marks that were set beforehand.", "check_of_the_search": "Of 139 random reactions that were searched again, with 2.5 times the effort and other random starts, 0 of 263 species and 2 of 32 saddles came out over 4 kJ/mol lower. The largest fall in a barrier was 41 kJ/mol (13%). The reaction enthalpies moved by a mean of 0.1 kJ/mol (0.04%). That leaves out 1 whose repeat hadn't ended.", "doubts": ["Some of these results are doubtful; see the notes after them."], "products_less_reactants": {"enthalpy_at_298_K_kJ_per_mol": {"ωB97M-V": 182.2, "PBE0-D3(BJ)": 188.6, "r²SCAN-D4": 220.2, "ωB97M(2)": 198.9, "CCSD(T)": 183.9}, "agreement": "The 5 values agree on its sign. They span 38 kJ/mol, or 21% of ωB97M-V's.", "its_parts_kJ_per_mol": {"ωB97M-V electronic energy": 186.0, "spin–orbit shift": -7.2, "PBE0-D3(BJ) zero-point energy": 0.5, "heating to 298 K": 2.9}, "PBE0-D3(BJ)_entropy_at_298_K_J_per_mol_K": 95, "ωB97M-V_Gibbs_energy_at_1_bar_kJ_per_mol": {"298 K": 154, "500 K": 134, "700 K": 115}, "D3(BJ)_dispersion's_part_of_PBE0's_value_kJ_per_mol": 3.2}, "barrier": {"path": "One step, in the reactant's spin, in which a hydrogen moves from the centre to the ligand, which leaves. No other mechanism was searched, and one may be faster.", "search": "It's the lowest found in 16 tries with the learned potential OrbMol-v2, refined in PBE0-D3(BJ). It was followed downhill to both sides in PBE0-D3(BJ) too.", "check_against_measurements": "This reaction counts as unchecked, as the check had too few cases like it. A check on 9 measured activation energies (of β-hydride elimination from alkyls of B, Al and Ga, and of the decay of SiH4, Si2H6 and GeH4) missed its marks, as only 5 gave a saddle in PBE0. With ωB97M-V added for such saddles, 9 of the same cases give one, and ωB97M-V is off by a mean of 10 kJ/mol (6.3%), and most on Si2H6, whose saddle lies under its products. Its changes between like molecules are 83% off, and too few are clear for a verdict.", "notes": ["In enthalpy the saddle lies below the separate products, so parting those takes more than this barrier."], "from_the_separate_reactants_to_the_saddle_without_tunnelling": {"enthalpy_at_298_K_kJ_per_mol": {"ωB97M-V": 178.1, "PBE0-D3(BJ)": 155.9, "r²SCAN-D4": 174.1, "ωB97M(2)": 157.4, "CCSD(T)": 176.7}, "agreement": "The 5 values agree on its sign. They span 22 kJ/mol, or 12% of ωB97M-V's.", "its_parts_kJ_per_mol": {"ωB97M-V electronic energy": 184.3, "spin–orbit shift": 0.0, "PBE0-D3(BJ) zero-point energy": -5.4, "heating to 298 K": -0.8}, "PBE0-D3(BJ)_entropy_at_298_K_J_per_mol_K": 0, "ωB97M-V_Gibbs_energy_at_1_bar_kJ_per_mol": {"298 K": 178, "500 K": 178, "700 K": 179}, "D3(BJ)_dispersion's_part_of_PBE0's_value_kJ_per_mol": -0.8}, "saddle_in_PBE0-D3(BJ)": {"imaginary_wavenumber_cm⁻¹": 302, "breaking": [{"bond": "Ni–H", "length_Å": 1.707, "order": 0.28}, {"bond": "Ni–Br", "length_Å": 2.936, "order": 0.25}], "forming": [{"bond": "Br–H", "length_Å": 1.547, "order": 0.71}], "moving_hydrogen's_intrinsic_charge_e": 0.05, "centre's_intrinsic_charge_e": 0.2, "atoms_Å": "Ni 0.000 0.000 0.000; H 0.135 1.388 -0.984; Br -0.957 2.097 -1.818"}}, "rates": {"method": "Transition-state theory for this one path, with no tunnelling or recrossing. It's capped where the step or its reverse would outrun the collisions of hard spheres 5 Å across. It's the forward rate alone, in the high-pressure limit, so a small molecule at a reactor's pressure can be far slower, and a surface far faster. The rates aren't checked against measurements, and an error of 10 kJ/mol changes one 8-fold at 300 °C. The methods share their entropies, whose error can be tenfold too, and isn't in the spread.", "200 °C": {"log10_of_the_rate_per_s": {"ωB97M-V": -6.7, "PBE0-D3(BJ)": -6.0, "r²SCAN-D4": -9.5, "ωB97M(2)": -7.2, "CCSD(T)": -6.5}, "spread_across_methods_in_powers_of_ten": 3.5, "in_ωB97M-V": {"set_by": "the saddle", "ΔH_kJ_per_mol": 177, "log10_of_the_prefactor_of_exp(−ΔH/RT)_per_s": 12.9}}, "300 °C": {"log10_of_the_rate_per_s": {"ωB97M-V": -3.2, "PBE0-D3(BJ)": -2.4, "r²SCAN-D4": -5.3, "ωB97M(2)": -3.3, "CCSD(T)": -3.1}, "spread_across_methods_in_powers_of_ten": 2.9, "in_ωB97M-V": {"set_by": "the saddle", "ΔH_kJ_per_mol": 176, "log10_of_the_prefactor_of_exp(−ΔH/RT)_per_s": 12.9}}, "400 °C": {"log10_of_the_rate_per_s": {"ωB97M-V": -0.7, "PBE0-D3(BJ)": 0.1, "r²SCAN-D4": -2.3, "ωB97M(2)": -0.7, "CCSD(T)": -0.6}, "spread_across_methods_in_powers_of_ten": 2.4, "in_ωB97M-V": {"set_by": "the saddle", "ΔH_kJ_per_mol": 176, "log10_of_the_prefactor_of_exp(−ΔH/RT)_per_s": 12.9}}}, "species": [{"species": "NiHBr", "name": "bromohydridonickel", "formula": "HBrNi", "spin": "triplet", "⟨S²⟩_in_ωB97M-V": 2.007, "spins_tried": ["singlet", "triplet"], "electronic_energies_of_other_low_spins_over_this_one_kJ_per_mol": {"broken-symmetry singlet (a mixture of spins, with ⟨S²⟩ = 0.79 in ωB97M-V)": {"ωB97M-V": 48.7, "PBE0-D3(BJ)": 49.2, "r²SCAN-D4": 45.2, "ωB97M(2)": 22.5}}, "starts_relaxed": {"by the learned potential": 18, "by DFT, until clearly higher": 6}, "in_PBE0-D3(BJ)": {"bonds_to_the_centre": [{"ligand": "H", "count": 1, "distances_Å": {"Ni–H": 1.509}, "bond_order": 0.73, "relaxed_force_constant_N_per_m": 217, "ligand's_intrinsic_charge_e": -0.38}, {"ligand": "Br", "count": 1, "distances_Å": {"Ni–Br": 2.24}, "bond_order": 0.59, "relaxed_force_constant_N_per_m": 195, "ligand's_intrinsic_charge_e": -0.62}], "angles_degrees": {"Br–Ni–H": [151]}, "centre's_charge_e": {"intrinsic": 1.0, "Bader": 0.85}, "centre's_intrinsic_spin_population": 1.81, "dipole_moment_D": 2.13, "highest_filled_level_eV": -8.11, "orbital_gap_eV": 3.92, "zero_point_energy_kJ_per_mol": 15.4, "entropy_at_298_K_J_per_mol_K": 280, "strongest_harmonic_infrared_bands_[cm⁻¹,km/mol]": [[294, 14], [335, 74], [1939, 239]], "atoms_Å": "Ni 0.000 0.000 0.000; H 1.471 0.235 0.243; Br -1.930 0.540 -1.001"}}, {"species": "Ni", "name": "nickel atom", "formula": "Ni", "spin": "triplet", "⟨S²⟩_in_ωB97M-V": 2.003, "spins_tried": ["singlet", "triplet"], "electronic_energies_of_other_low_spins_over_this_one_kJ_per_mol": {"broken-symmetry singlet (a mixture of spins, with ⟨S²⟩ = 1.00 in ωB97M-V)": {"ωB97M-V": 23.7, "PBE0-D3(BJ)": 16.1, "r²SCAN-D4": 34.2, "ωB97M(2)": -5.8}}, "in_PBE0-D3(BJ)": {"centre's_intrinsic_spin_population": 2.0, "dipole_moment_D": 0.0, "highest_filled_level_eV": -5.44, "orbital_gap_eV": 2.81, "zero_point_energy_kJ_per_mol": 0.0, "entropy_at_298_K_J_per_mol_K": 176, "atoms_Å": "Ni 0.000 0.000 0.000"}}, {"species": "HBr", "name": "hydrogen bromide", "formula": "HBr", "smiles": "Br", "spin": "singlet"}], "notes_on_the_results": {"doubts": ["The methods disagree on the spin of Ni: the broken-symmetry singlet (a mixture of spins, with ⟨S²⟩ = 1.00 in ωB97M-V) is lower in ωB97M(2). Every value is for the triplet.", "The DFT code warned of NiHBr in ωB97M-V (unstable start), so that method's value is less sure.", "The DFT code warned of NiHBr in ωB97M(2) (unstable start), so that method's value is less sure.", "The DFT code warned of NiHBr in r²SCAN-D4 (unstable start), so that method's value is less sure.", "The DFT code warned of the saddle in CCSD(T) (reference not lowest), so that method's value is less sure."]}, "run_times": ["search over shapes, conformers and spins, with the learned potential OrbMol-v2, 2 runs (2 to 3 atoms): 10 to 15 s each on 4 vCPUs (AMD EPYC).", "PBE0-D3(BJ) relaxations and vibrations, in the DFT code, 3 runs (1 to 3 atoms): 6 to 785 s each on 4 vCPUs (AMD EPYC, Intel Xeon).", "single points in four functionals, with PBE0's charges and bond orders, in the DFT code, 6 runs (1 to 3 atoms): 10 to 112 s each on 4 vCPUs (AMD EPYC, Intel Xeon).", "CCSD(T) in a triple-zeta basis, and MP2 in a quadruple-zeta one, in the DFT code, 5 runs (1 to 3 atoms): 3 to 326 s each on 4 vCPUs (AMD EPYC, Intel Xeon).", "search for the saddle point, with the learned potential OrbMol-v2 (3 atoms): 50 s on 4 vCPUs (AMD EPYC).", "PBE0-D3(BJ) saddle search and vibrations, in the DFT code (3 atoms): 386 s on 4 vCPUs (AMD EPYC)."]}